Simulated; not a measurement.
{"formula": "Sc8OSe4S3", "space_group": "R-3m", "property": "band gap", "method": {"name": "HSE06, without phonons or spin–orbit coupling", "program": "dft", "known_error": "In our tests HSE06 closed several narrow gaps, of up to 0.3 eV, and an optical one of 0.75 eV. A zero can also be false where the real crystal has a lower symmetry."}, "notes": ["The calculation keeps the crystal's symmetry, so it could miss a gap that needs orbitals or charges to order, or atoms to pair."], "structure": {"cell": {"a": 7.388, "c": 18.443}, "sites": [["Sc", "6c", 0, 0, 0.2607], ["Sc", "18h", 0.1572, 0.8428, 0.069], ["O", "3a", 0, 0, 0], ["Se", "3b", 0, 0, 0.5], ["Se", "9d", 0.5, 0, 0.5], ["S", "9e", 0.5, 0, 0]], "relaxed_in": "r²SCAN", "starting_structure": "a calculated one from the Alexandria database"}, "values": {"band_gap_eV": 0.0}, "ground_state": {"method": "r²SCAN", "program": "dft", "energy_above_hull_meV_per_atom": 121, "band_gap_eV": 0.0, "magnetic_order": "none"}, "run_times": {"this_property": ["HSE06 single point with band energies (16 atoms, 4×4×4 k-mesh, bands at 6 k-points): 38 s on 16 vCPUs (AMD EPYC)."]}}